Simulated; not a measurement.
{"material": "amorphous Ba₀.₇Si₀.₃O₁.₃ on 4H-SiC", "family": "amorphous insulators on GaN and silicon carbide", "design": {"channel": "4H-SiC", "host": "Ba", "guest": "Si", "share": 0.3, "nitrogen": 0}, "what": "one cell of amorphous Ba₀.₇Si₀.₃O₁.₃", "formula": "Ba30O56Si13", "method": "Quenched from the melt with the learned potential PET-MAD, which also gave the vibrations, and relaxed with its cell in r²SCAN (our DFT code). The gap with vibrations is from one snapshot, so its difference from the gap at rest is noisy. A gap is at Γ. It passes over one filled level for every 20 anions, and up to as many empty ones that are spread over fewer than ten atoms. Our DFT code is version 0.2.0, and VASP is version 6.6.1, in our patched build r10. PET-MAD gives forces in two ways, as the gradient of its energy and by a quicker direct prediction, which needn't agree with it. This cell was quenched with the gradient, and the glasses in the method's own check against measurements with the direct forces. The optical permittivity is from r²SCAN in VASP.", "check_against_measurements": {"summary": "Barriers for holes were compared with 18 photoemission values from three groups, mostly of simple oxides on GaN. A change of insulator within one group's values was 0.63 eV off, against 1.03 eV for predicting no change, but among the metal oxides alone it was hardly better than predicting no change. Barriers for electrons failed the same check (1.6 eV off, no better than no change), and oxynitrides, the interface's own dipole and the other properties are unchecked.", "properties": {"barrier for holes": {"bar": "missed, with an error in a change of 0.63 eV, where 0.5 was allowed and predicting no change gives 1.03", "least_change_taken_as_resolved": "0.65 eV"}}, "failed": {"barrier for electrons": "an error in a change of 1.63 eV, against a bar of 0.50 and 1.60 for predicting no change"}}, "known_limit": "Against 12 measured cases on GaN and SiC, ten of this method's conduction edges were within about 0.8 eV, as often high as low. MgO's was about 3 eV too low, and that of an oxide of Al and Ti 1.5 eV too high. So a change in the barrier for electrons between insulators was no better than predicting none.", "caveats": ["By our own rule, a cell is partly crystallised if its cations' strongest Bragg peak is over half a perfect crystal's. Glassy ones have 0.15 to 0.4 of it, and some lie between.", "The hybrid's gaps of these glasses can miss those of real films by about 2 eV either way. Silica's is 9.9 eV against a measured 8.9 (Afanas'ev and Stesmans, 2000), and MgO's barriers on GaN are 2.3 eV for holes and 0.1 for electrons, against a measured 1.2 and 2.8 (Supardan and colleagues, 2019)."], "quench_ps": 14.4, "partly_crystallised": false, "density_g_cm3": 4.759, "optical_permittivity_zz": 3.095, "gap_ev": {"r2scan": 3.476, "hse06": 4.377, "dielectric_dependent_pbe0": 5.722, "dielectric_dependent_pbe0_with_vibrations": 5.486}, "cations": {"Ba": {"anions_around": 5.9, "median_bond_angstrom": 2.736}, "Si": {"anions_around": 4.0, "median_bond_angstrom": 1.63}}, "largest_force_left_ev_angstrom": 0.021, "structure_from_learned_potential": {"lattice_angstrom": [[12.495, 0.0, 0.0], [0.0, 12.495, 0.0], [0.0, 0.0, 12.495]], "sites_fractional": [["Ba", 0.1225, 0.8016, 0.266], ["O", 0.0448, 0.6376, 0.4713], ["O", 0.5333, 0.1971, 0.1307], ["Si", 0.0151, 0.1058, 0.1457], ["Ba", 0.8321, 0.9328, 0.2081], ["Ba", 0.6331, 0.522, 0.8897], ["Ba", 0.8463, 0.716, 0.4437], ["Ba", 0.17, 0.315, 0.9551], ["O", 0.7105, 0.837, 0.5808], ["O", 0.9422, 0.093, 0.0342], ["O", 0.3462, 0.4479, 0.7392], ["Ba", 0.0336, 0.1947, 0.6955], ["O", 0.2322, 0.9925, 0.9402], ["Si", 0.6066, 0.7889, 0.1035], ["O", 0.7919, 0.9505, 0.414], ["Ba", 0.895, 0.6075, 0.1521], ["Ba", 0.2956, 0.5852, 0.4441], ["O", 0.8626, 0.5052, 0.6718], ["Ba", 0.4722, 0.8856, 0.3199], ["Si", 0.3217, 0.425, 0.2147], ["O", 0.7816, 0.0371, 0.6049], ["O", 0.9792, 0.2544, 0.8959], ["Si", 0.0848, 0.737, 0.5465], ["O", 0.4269, 0.3782, 0.1478], ["Si", 0.7789, 0.4395, 0.3787], ["Ba", 0.2847, 0.0532, 0.1173], ["Si", 0.7895, 0.7663, 0.9537], ["O", 0.6736, 0.4056, 0.7069], ["Ba", 0.6842, 0.1763, 0.7348], ["Ba", 0.5683, 0.8529, 0.8037], ["Ba", 0.5595, 0.5374, 0.2787], ["O", 0.4853, 0.5151, 0.4654], ["Si", 0.1487, 0.5346, 0.084], ["O", 0.0405, 0.4765, 0.043], ["Ba", 0.8375, 0.1957, 0.4349], ["Ba", 0.3549, 0.1003, 0.8155], ["O", 0.9807, 0.8008, 0.5953], ["Ba", 0.4936, 0.3848, 0.6063], ["O", 0.9133, 0.7272, 0.9664], ["O", 0.7344, 0.7129, 0.8478], ["Ba", 0.9398, 0.5255, 0.8659], ["O", 0.5436, 0.7116, 0.1865], ["O", 0.0455, 0.2083, 0.4705], ["O", 0.2341, 0.3968, 0.5663], ["O", 0.2435, 0.2579, 0.727], ["Si", 0.908, 0.1489, 0.9172], ["Ba", 0.3546, 0.7136, 0.0916], ["O", 0.2254, 0.5741, 0.9878], ["O", 0.3101, 0.87, 0.199], ["O", 0.5974, 0.9932, 0.4955], ["Si", 0.2391, 0.3861, 0.6976], ["Si", 0.7807, 0.4136, 0.632], ["Ba", 0.5059, 0.2571, 0.3246], ["O", 0.7404, 0.4449, 0.5071], ["O", 0.3515, 0.5468, 0.2446], ["Ba", 0.025, 0.4519, 0.5527], ["Ba", 0.2523, 0.1847, 0.5167], ["O", 0.7811, 0.8957, 0.9435], ["O", 0.7873, 0.4816, 0.9956], ["O", 0.9357, 0.0586, 0.8263], ["O", 0.3, 0.3447, 0.3138], ["O", 0.4244, 0.0479, 0.6161], ["O", 0.7813, 0.1754, 0.9269], ["O", 0.8424, 0.2983, 0.6226], ["O", 0.2129, 0.4273, 0.1403], ["O", 0.5636, 0.3511, 0.9892], ["Ba", 0.6353, 0.0469, 0.0113], ["O", 0.1291, 0.4344, 0.7515], ["Ba", 0.273, 0.6271, 0.7929], ["Ba", 0.0772, 0.3136, 0.2905], ["O", 0.1246, 0.6254, 0.1712], ["Ba", 0.5508, 0.682, 0.5708], ["O", 0.06, 0.9838, 0.1616], ["Ba", 0.8544, 0.8792, 0.7349], ["O", 0.9018, 0.3976, 0.3733], ["O", 0.5315, 0.8075, 0.9993], ["O", 0.9342, 0.144, 0.24], ["Ba", 0.7549, 0.3159, 0.0841], ["O", 0.4301, 0.0852, 0.4078], ["O", 0.5546, 0.0526, 0.8367], ["Ba", 0.3044, 0.8707, 0.6011], ["O", 0.1711, 0.6958, 0.634], ["O", 0.1129, 0.1889, 0.1283], ["O", 0.5566, 0.1991, 0.5349], ["O", 0.722, 0.7304, 0.0656], ["Si", 0.501, 0.0821, 0.5186], ["O", 0.1466, 0.8242, 0.4683], ["O", 0.413, 0.7587, 0.462], ["Ba", 0.0543, 0.923, 0.95], ["O", 0.6327, 0.9001, 0.1651], ["O", 0.1546, 0.0399, 0.6164], ["Ba", 0.0245, 0.9888, 0.486], ["O", 0.7653, 0.5578, 0.3277], ["O", 0.4296, 0.7366, 0.7214], ["Si", 0.7213, 0.9541, 0.523], ["O", 0.6998, 0.3543, 0.317], ["O", 0.9174, 0.7746, 0.269], ["Si", 0.4726, 0.2874, 0.0559], ["O", 0.3713, 0.2352, 0.9945]]}, "structure_after_r2scan": {"lattice_angstrom": [[12.486, 0.102, 0.441], [0.102, 12.135, 0.01], [0.441, 0.01, 12.409]], "sites_fractional": [["Ba", 0.1495, 0.7299, 0.2662], ["O", 0.0748, 0.6304, 0.4843], ["O", 0.5458, 0.2024, 0.1321], ["Si", 0.993, 0.1271, 0.1542], ["Ba", 0.832, 0.9228, 0.2225], ["Ba", 0.6352, 0.5346, 0.9176], ["Ba", 0.867, 0.6972, 0.4611], ["Ba", 0.169, 0.306, 0.9412], ["O", 0.7269, 0.8201, 0.5847], ["O", 0.9346, 0.0917, 0.0431], ["O", 0.3148, 0.4698, 0.7052], ["Ba", 0.0406, 0.1803, 0.6828], ["O", 0.2431, 0.9776, 0.9668], ["Si", 0.6089, 0.7861, 0.0936], ["O", 0.7927, 0.9679, 0.4259], ["Ba", 0.8721, 0.5952, 0.1679], ["Ba", 0.2989, 0.5655, 0.4838], ["O", 0.8351, 0.5366, 0.6378], ["Ba", 0.4662, 0.8766, 0.3178], ["Si", 0.3144, 0.4118, 0.1988], ["O", 0.7702, 0.0281, 0.6302], ["O", 0.978, 0.2519, 0.8947], ["Si", 0.1039, 0.7451, 0.5451], ["O", 0.4385, 0.3904, 0.1416], ["Si", 0.7497, 0.4607, 0.3849], ["Ba", 0.2654, 0.0855, 0.1457], ["Si", 0.8094, 0.7592, 0.9605], ["O", 0.6564, 0.4298, 0.718], ["Ba", 0.6826, 0.1892, 0.7532], ["Ba", 0.5863, 0.8524, 0.7748], ["Ba", 0.5234, 0.5588, 0.2842], ["O", 0.4717, 0.4491, 0.4699], ["Si", 0.1544, 0.5449, 0.0706], ["O", 0.109, 0.5069, 0.9582], ["Ba", 0.8159, 0.2037, 0.4455], ["Ba", 0.3618, 0.0973, 0.8301], ["O", 0.9943, 0.8182, 0.5709], ["Ba", 0.484, 0.3489, 0.6322], ["O", 0.9269, 0.7055, 0.9786], ["O", 0.7641, 0.7168, 0.8484], ["Ba", 0.9346, 0.5107, 0.856], ["O", 0.5173, 0.7085, 0.1478], ["O", 0.0253, 0.2159, 0.4625], ["O", 0.2119, 0.3757, 0.5522], ["O", 0.2508, 0.2602, 0.7279], ["Si", 0.9169, 0.1374, 0.9177], ["Ba", 0.3564, 0.8093, 0.0319], ["O", 0.213, 0.6625, 0.0522], ["O", 0.3052, 0.8908, 0.2081], ["O", 0.5916, 0.9694, 0.5304], ["Si", 0.22, 0.3831, 0.6831], ["Si", 0.7623, 0.4285, 0.6331], ["Ba", 0.5114, 0.2732, 0.3312], ["O", 0.713, 0.4199, 0.5105], ["O", 0.3129, 0.5187, 0.2754], ["Ba", 0.0079, 0.4362, 0.5462], ["Ba", 0.2639, 0.1814, 0.4906], ["O", 0.8159, 0.8917, 0.9681], ["O", 0.7922, 0.4727, 0.0081], ["O", 0.9692, 0.042, 0.8366], ["O", 0.2798, 0.2997, 0.2634], ["O", 0.4274, 0.0929, 0.6205], ["O", 0.7883, 0.1549, 0.9162], ["O", 0.8359, 0.3163, 0.6417], ["O", 0.2393, 0.4393, 0.0968], ["O", 0.5696, 0.3395, 0.9675], ["Ba", 0.6384, 0.0357, 0.013], ["O", 0.1019, 0.4194, 0.7357], ["Ba", 0.256, 0.6376, 0.8089], ["Ba", 0.0619, 0.3433, 0.2839], ["O", 0.0696, 0.5449, 0.1754], ["Ba", 0.5735, 0.6427, 0.5648], ["O", 0.0426, 0.0107, 0.1955], ["Ba", 0.8788, 0.8792, 0.7375], ["O", 0.8802, 0.4519, 0.369], ["O", 0.5664, 0.8339, 0.9821], ["O", 0.8993, 0.1806, 0.2359], ["Ba", 0.7556, 0.297, 0.0921], ["O", 0.4533, 0.0769, 0.4107], ["O", 0.5549, 0.0465, 0.8386], ["Ba", 0.319, 0.8775, 0.5936], ["O", 0.1705, 0.7228, 0.6515], ["O", 0.0882, 0.2127, 0.1236], ["O", 0.5956, 0.1903, 0.5152], ["O", 0.723, 0.7153, 0.0635], ["Si", 0.518, 0.0839, 0.521], ["O", 0.1825, 0.813, 0.4571], ["O", 0.4502, 0.7129, 0.4423], ["Ba", 0.051, 0.904, 0.9916], ["O", 0.6343, 0.8856, 0.1749], ["O", 0.1642, 0.0369, 0.5806], ["Ba", 0.0428, 0.9865, 0.435], ["O", 0.7087, 0.588, 0.3733], ["O", 0.4232, 0.7472, 0.7305], ["Si", 0.7239, 0.9466, 0.5398], ["O", 0.6942, 0.3807, 0.3002], ["O", 0.9407, 0.7667, 0.2739], ["Si", 0.4819, 0.2865, 0.0536], ["O", 0.379, 0.2295, 0.0044]]}, "run_times": ["r²SCAN and HSE06 on the channel's crystal in our DFT code (8 atoms): 8 s on 16 vCPUs (Intel Xeon).", "melt and quench of the insulator on the channel with PET-MAD, 10 runs (272 atoms): 1,048 to 2,804 s each on 16 vCPUs (AMD EPYC, Intel Xeon).", "r²SCAN relaxation of the stack in our DFT code, 10 runs (368 atoms): 197 to 683 s each on 16 vCPUs (AMD EPYC, Intel Xeon).", "melt, quench and vibrations of the glass with PET-MAD, on its energy's gradient, 6 runs (99 atoms): 2,307 to 2,384 s each on 4 vCPUs (AMD EPYC).", "r²SCAN relaxation of the glass in our DFT code, 6 runs (99 atoms): 312 to 869 s each on 16 vCPUs (AMD EPYC, Intel Xeon).", "levels of the glass in our DFT code, once with HSE06 and twice with dielectric-dependent PBE0, 6 runs (99 atoms): 325 to 898 s each on 16 vCPUs (AMD EPYC, Intel Xeon)."]}